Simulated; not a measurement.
{"formula": "CuZn2(AsO4)2", "space_group": "P-1", "property": "phonon spectrum", "method": {"name": "harmonic phonons by finite displacements in r²SCAN", "program": "The DFT code for the forces and phonopy 4.13 for the interpolation, with our own scripts for the force constants and sums", "known_error": "In our tests of r²SCAN on magnetic insulators, mostly with a U, the highest optical frequency at Γ, without any longitudinal shift, was typically 1% from the measured one and at worst 35% (17 crystals), and the entropy, which lacks the spins' part, up to 22% too low (4)."}, "notes": ["The force constants are from frozen waves at 12 distinct wavevectors, on a superlattice that is at least 10 Å across.", "The LO–TO splitting is from Born charges and ε∞ found by perturbation theory with PBEsol+U, on the crystal as relaxed in PBEsol+U, with a U of 7 eV on Cu, so the longitudinal modes and the highest frequency are less sure than the rest.", "The optical frequencies at Γ are without the shift of the longitudinal modes.", "The sums over the modes are given whether or not the crystal survives to each temperature, and leave out anharmonicity, thermal expansion and the spins' part.", "An instability between the calculated wavevectors could be missed, as could a weak one to a uniform strain.", "The Debye temperature is that of a Debye spectrum with the same mean frequency, and can lie far from the usual one, which rests on the sound waves.", "The dispersion's lines are in the reciprocal axes of the conventional cell, and run from Γ up to the wave that doubles the primitive cell. A point with * is interpolated, which is least sure for the lowest branches, and can make a real mode imaginary. At ζ = 0 the longitudinal modes have their shift for that direction.", "Wavevectors q are in the reciprocal axes of the conventional cell.", "The remaining notes are on the crystal's structure and ground state.", "r²SCAN can choose the wrong magnetic order, or give one to a crystal that really has none."], "caution": "The crystal's structure or ground state is in some doubt; see the notes after the results.", "values": {"has_imaginary_modes": false, "highest_frequency_cm-1": 915, "optical_frequencies_at_gamma_cm-1": [96, 110, 110, 142, 147, 155, 176, 177, 178, 204, 210, 234, 236, 239, 277, 280, 309, 336, 342, 370, 398, 427, 465, 466, 506, 507, 520, 554, 755, 760, 775, 787, 803, 850, 860, 871], "highest_longitudinal_frequency_at_gamma_cm-1": 905, "frequencies_at_zone_boundary_cm-1": {"q = (0, 0, 1/2)": [50, 70, 79, 88, 102, 124, 137, 155, 162, 164, 178, 185, 208, 210, 217, 229, 240, 281, 293, 321, 334, 336, 363, 421, 431, 461, 464, 517, 523, 523, 567, 755, 759, 786, 816, 818, 849, 864, 883], "q = (1/2, 1/2, 0)": [66, 89, 96, 107, 122, 130, 136, 146, 156, 169, 176, 185, 201, 204, 212, 231, 255, 269, 283, 292, 331, 332, 364, 419, 431, 458, 473, 514, 518, 536, 558, 769, 771, 787, 787, 821, 856, 865, 875], "q = (1/2, 0, 1/2)": [67, 91, 107, 116, 118, 132, 137, 147, 163, 168, 169, 183, 188, 196, 215, 230, 251, 262, 301, 315, 325, 327, 358, 406, 433, 442, 482, 508, 526, 555, 556, 767, 769, 778, 801, 810, 845, 882, 891], "q = (0, 1/2, 0)": [69, 86, 90, 110, 113, 127, 143, 145, 154, 171, 172, 191, 195, 197, 222, 229, 247, 290, 309, 315, 329, 334, 339, 432, 437, 443, 469, 492, 529, 532, 568, 753, 763, 777, 788, 802, 858, 858, 915], "q = (1/2, 0, 0)": [74, 74, 91, 108, 121, 121, 138, 153, 168, 173, 179, 183, 200, 210, 212, 221, 254, 262, 292, 309, 320, 339, 354, 412, 430, 454, 481, 499, 539, 547, 552, 765, 770, 785, 795, 810, 849, 883, 886], "q = (0, 1/2, 1/2)": [76, 91, 101, 108, 120, 133, 137, 151, 165, 166, 166, 193, 197, 203, 215, 218, 254, 286, 298, 322, 334, 343, 343, 425, 433, 449, 461, 501, 509, 539, 566, 753, 763, 778, 782, 799, 854, 873, 912], "q = (1/2, 1/2, 1/2)": [82, 98, 100, 112, 117, 127, 130, 154, 158, 165, 178, 191, 200, 202, 210, 216, 259, 270, 293, 294, 321, 338, 365, 409, 437, 466, 468, 505, 514, 532, 565, 759, 777, 783, 802, 808, 855, 874, 874]}, "dispersion_cm-1": {"(ζ, 0, 0)": {"ζ = 0": [0, 0, 0, 96, 110, 110, 142, 148, 155, 176, 177, 180, 204, 213, 236, 238, 254, 277, 280, 314, 336, 342, 370, 398, 445, 466, 492, 507, 508, 520, 563, 755, 773, 787, 798, 806, 850, 871, 894], "ζ = 1/4": [45, 54, 87, 105, 111, 124, 133, 136, 155, 174, 175, 196, 202, 210, 221, 233, 245, 278, 289, 313, 324, 348, 358, 407, 431, 460, 490, 496, 529, 533, 561, 759, 773, 786, 798, 806, 855, 870, 895], "ζ = 1/2": [74, 74, 91, 108, 121, 121, 138, 153, 168, 173, 179, 183, 200, 210, 212, 221, 254, 262, 292, 309, 320, 339, 354, 412, 430, 454, 481, 499, 539, 547, 552, 765, 770, 785, 795, 810, 849, 883, 886]}, "(0, ζ, 0)": {"ζ = 0": [0, 0, 0, 96, 110, 110, 142, 148, 155, 177, 177, 189, 204, 215, 236, 239, 245, 280, 283, 310, 339, 342, 370, 398, 433, 466, 472, 507, 520, 545, 560, 755, 760, 776, 787, 813, 850, 871, 899], "ζ = 1/4*": [41, 50, 87, 99, 111, 122, 131, 147, 160, 170, 181, 183, 206, 214, 218, 234, 246, 284, 298, 310, 336, 339, 357, 409, 435, 462, 470, 500, 521, 540, 565, 754, 762, 776, 787, 807, 853, 865, 908], "ζ = 1/2": [69, 86, 90, 110, 113, 127, 143, 145, 154, 171, 172, 191, 195, 197, 222, 229, 247, 290, 309, 315, 329, 334, 339, 432, 437, 443, 469, 492, 529, 532, 568, 753, 763, 777, 788, 802, 858, 858, 915]}, "(0, 0, ζ)": {"ζ = 0": [0, 0, 0, 96, 110, 112, 142, 155, 161, 177, 177, 181, 204, 228, 236, 238, 241, 280, 292, 312, 341, 342, 370, 398, 427, 466, 481, 507, 520, 521, 564, 755, 760, 787, 802, 827, 850, 871, 871], "ζ = 1/4*": [30, 41, 62, 96, 106, 111, 146, 150, 162, 172, 181, 184, 203, 218, 229, 232, 240, 281, 293, 316, 336, 341, 366, 408, 430, 464, 472, 513, 521, 522, 566, 755, 759, 786, 807, 824, 849, 866, 879], "ζ = 1/2": [50, 70, 79, 88, 102, 124, 137, 155, 162, 164, 178, 185, 208, 210, 217, 229, 240, 281, 293, 321, 334, 336, 363, 421, 431, 461, 464, 517, 523, 523, 567, 755, 759, 786, 816, 818, 849, 864, 883]}}, "density_of_states": {"bin_width_cm-1": 50, "percent_of_modes": [1, 7, 12, 12, 11, 6, 8, 2, 6, 5, 7, 3, 0, 0, 0, 10, 3, 6, 1]}, "mean_frequency_cm-1": 384, "mean_frequency_by_element_cm-1": {"Cu": 208, "Zn": 174, "As": 328, "O": 473}, "debye_temperature_of_the_mean_frequency_K": 737, "widest_gap_cm-1": 174, "branch_groups": [{"branches": 23, "range_cm-1": [0, 370], "kinetic_energy_percent": {"O": 44, "Zn": 25, "As": 19, "Cu": 12}}, {"branches": 8, "range_cm-1": [398, 579], "kinetic_energy_percent": {"O": 89}}, {"branches": 8, "range_cm-1": [753, 915], "kinetic_energy_percent": {"O": 86, "As": 14}}], "zero_point_energy_meV_per_atom": 71.5, "vibrational_free_energy_meV_per_atom": {"50 K": 71, "100 K": 70, "200 K": 60, "298 K": 43, "600 K": -44, "1000 K": -214}, "vibrational_entropy_J_per_K_mol_atoms": {"50 K": 1.4, "100 K": 5.3, "200 K": 13.3, "298 K": 19.9, "600 K": 34.5, "1000 K": 46.5}, "isochoric_heat_capacity_J_per_K_mol_atoms": {"50 K": 3.2, "100 K": 8.3, "200 K": 14.8, "298 K": 18.4, "600 K": 22.7, "1000 K": 24.1}, "isochoric_specific_heat_at_298_K_J_per_g_K": 0.506, "mean_on_site_force_constant_N_per_m": {"Cu": 221, "Zn": 151, "As": 763, "O": 271}, "rms_displacement_along_one_axis_at_298_K_Å": {"Cu": 0.087, "Zn": 0.092, "As": 0.076, "O": 0.098}, "rms_displacement_along_one_axis_at_0_K_Å": {"Cu": 0.042, "Zn": 0.044, "As": 0.035, "O": 0.058}, "rms_displacement_by_axis_at_298_K_Å": {"Cu": {"a": 0.071, "b": 0.085, "c": 0.105}, "Zn": {"a": 0.091, "b": 0.094, "c": 0.096}, "As": {"a": 0.068, "b": 0.078, "c": 0.082}, "O": {"a": 0.093, "b": 0.099, "c": 0.109}}}, "structure": {"cell": {"a": 5.072, "b": 5.303, "c": 6.69, "alpha": 69.7, "beta": 86.91, "gamma": 67.95}, "sites": [["Cu", "1a", 0, 0, 0], ["Zn", "2i", 0.2707, 0.2364, 0.3132], ["As", "2i", 0.3639, 0.3602, 0.7752], ["O", "2i", 0.1319, 0.6985, 0.6521], ["O", "2i", 0.2329, 0.2073, 0.0068], ["O", "2i", 0.3164, 0.6284, 0.1666], ["O", "2i", 0.4096, 0.1543, 0.6215]], "relaxed_in": "r²SCAN", "starting_structure": "a measured one from the Crystallography Open Database"}, "ground_state": {"method": "r²SCAN", "program": "dft", "energy_above_hull_meV_per_atom": 0, "magnetic_order": "antiferromagnetic"}, "notes_on_the_results": {"notes": ["The zone's boundary is listed only where a wave doubles the cell. The softest mode there has 34% of its kinetic energy on Zn, 29% on As, 22% on O and 16% on Cu.", "The forces are those of its calculated antiferromagnetic order at 0 K.", "The remaining notes are on the crystal's structure and ground state.", "Without a U, the gap in r²SCAN of a compound with moments on an open d shell can be several times too narrow."]}, "run_times": {"this_property": ["r²SCAN single point, 270 runs (spin-polarised): from 17 s (26 atoms, 96 k-points) to 2.4 min (104 atoms, 24 k-points) on 16 vCPUs, summing to 4.8 h.", "PBEsol+U single point, 3 runs (26 atoms, spin-polarised): from 7 s (36 k-points) to 25 s (144 k-points) on 16 vCPUs (AMD EPYC), summing to 43 s.", "PBEsol+U search for the lowest filling of the orbitals (26 atoms, 12 k-points, spin-polarised, light settings): 19 s on 4 vCPUs (AMD EPYC).", "PBEsol+U relaxation (26 atoms, 36 k-points, spin-polarised, 6 steps): 11 s on 16 vCPUs (AMD EPYC).", "PBEsol+U single point with band energies, 3 runs (26 atoms, 144 k-points, spin-polarised): from 22 s (bands at 15 k-points) to 31 s (bands at 129 k-points) on 16 vCPUs (AMD EPYC), summing to 80 s.", "PBEsol+U DFPT permittivity and Born charges with their ground state (26 atoms, 60 k-points, 240-point k-mesh for the field's response in a reduced basis, spin-polarised): 7.9 min on 32 vCPUs (AMD EPYC).", "phonopy, phonon spectrum and thermal properties from given force constants (13 atoms): 7 s on 4 vCPUs (AMD EPYC).", "phonopy, phonon density of states from given force constants (13 atoms): 4 s on 4 vCPUs (AMD EPYC).", "phonopy, phonon dispersion from given force constants (13 atoms): 2 s on 4 vCPUs (AMD EPYC).", "Together these used 82 vCPU-hours."]}}